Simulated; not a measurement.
{"formula": "SrZn2Si2", "space_group": "P2_1/m", "property": "electric field gradients and quadrupole couplings", "method": {"name": "r²SCAN", "program": "dft", "known_error": "In our tests on 74 crystals, 83 quadrupole couplings of various elements lay typically 10% from the measured ones, and within 25% four times in five, though small ones can be far off."}, "notes": ["The gradients are for atoms at rest. Vzz is the tensor's principal value of largest size. A coupling is the size of eQVzz/h, for the isotope's tabulated quadrupole moment Q (Stone, IAEA, INDC(NDS)-0833, 2021). A site's number counts its element's sites in the structure's order."], "caution": "Some of these results are doubtful; see the notes after them.", "values": {"sites": {"Sr": {"Vzz_1e21_V_per_m2": 2.45, "asymmetry": 0.13, "isotope": "87Sr", "quadrupole_coupling_size_MHz": 18.1, "highest_NQR_line_MHz": 3.01}, "Zn1": {"Vzz_1e21_V_per_m2": -3.01, "asymmetry": 0.46, "Vzz_axis": "towards a neighbouring Si", "isotope": "67Zn", "quadrupole_coupling_size_MHz": 8.88, "highest_NQR_line_MHz": 2.56}, "Zn2": {"Vzz_1e21_V_per_m2": -2.74, "asymmetry": 0.17, "Vzz_axis": "along c", "isotope": "67Zn", "quadrupole_coupling_size_MHz": 8.08, "highest_NQR_line_MHz": 2.41}, "Si1": {"Vzz_1e21_V_per_m2": 0.56, "asymmetry": 0.38}, "Si2": {"Vzz_1e21_V_per_m2": -5.0, "asymmetry": 0.28}}}, "structure": {"cell": {"a": 4.239, "b": 4.277, "c": 10.514, "beta": 91.2}, "sites": [["Sr", "2e", 0.2382, 0.25, 0.2535], ["Zn", "2e", 0.2913, 0.25, 0.8676], ["Zn", "2e", 0.7469, 0.25, 0.5004], ["Si", "2e", 0.2533, 0.25, 0.6336], ["Si", "2e", 0.7977, 0.25, 1.0002]], "relaxed_in": "r²SCAN", "starting_structure": "a guess, made by putting other elements into another crystal's structure, and relaxing or resizing it with learned potentials"}, "ground_state": {"method": "r²SCAN", "program": "dft", "energy_above_hull_meV_per_atom": 41, "magnetic_order": "none"}, "notes_on_the_results": {"notes": ["At Sr, Si1 and Si2, a coarser mesh of k-points may change the gradient by up to a quarter, or by 0.04 × 10²¹ V/m² where it is small.", "The remaining notes are on the crystal's structure and ground state.", "The crystal lies 41 meV per atom above another structure of this formula, one built by analogy with a form of SrZn₂Ge₂, in space group I4/mmm."]}, "run_times": {"this_property": ["r²SCAN single point with electric field gradients, 2 runs (10 atoms): 23 s (968 k-points) and 43 s (2,080 k-points) on 16 vCPUs (Intel Xeon)."]}}